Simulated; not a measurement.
{"formula": "C11H19N3O3", "space_group": "P1", "property": "relaxed structure and formation energy", "method": {"name": "r²SCAN+rVV10", "program": "dft", "known_error": "On molecular and organic crystals with hydrogen in our tests, none with a Hubbard U, it put 14 formation energies 0.1 eV per atom below their measured enthalpies, and made volumes 5% too small, on average. Its competing phases and elements may have used any of our builds. Put on one zero, their energies agreed within 0.13 meV per atom in nine of ten, but about one magnetic run in fifty ended in another state."}, "notes": ["The hull is built from a list of measured and predicted phases of these elements, in the same method. Most of those were relaxed by a learned potential and then loosely by DFT, which in a few left the potential's cell as it was.", "The formation energy leaves out zero-point energy, which matters with so much hydrogen, and in our tests those of compounds rich in N–H bonds lay 0.06 to 0.19 eV per atom below their measured enthalpies.", "The cohesive energy is relative to free atoms, and not to free molecules.", "An organic compound can lie far above the hull and still keep, since its bonds change only over high barriers.", "The groups are judged by their atoms' distances, and leave out bonds to metals.", "A label such as C1 counts that element's sites, in the structure's order.", "The formation energy is relative to graphite, H₂ molecules, O₂ molecules and N₂ molecules.", "Our list of phases has no other structure of this formula, so none was compared.", "In a crystal of molecules, the gap in r²SCAN+rVV10 was typically 35 to 45% narrower than by G₀W₀ in our tests."], "structure": {"cell": {"a": 5.569, "b": 7.221, "c": 8.06, "alpha": 107.35, "beta": 92.27, "gamma": 105.06}, "sites": [["C", "1a", 0, 0, 0], ["C", "1a", -0.0119, 0.9317, 0.6651], ["C", "1a", 0.1973, 0.4158, 0.2798], ["C", "1a", 0.284, 0.4611, 0.7656], ["C", "1a", 0.4495, 0.0241, 0.4042], ["C", "1a", 0.4649, 0.6663, 0.8499], ["C", "1a", 0.7282, 0.0971, 0.888], ["C", "1a", 0.7574, 0.2899, 0.3328], ["C", "1a", 0.8384, 0.9162, 0.8159], ["C", "1a", 0.8605, 0.5195, 0.1493], ["C", "1a", 0.9246, 0.3457, 0.1959], ["H", "1a", 0.0762, 0.8089, 0.6288], ["H", "1a", 0.1356, 0.0737, 0.7017], ["H", "1a", 0.1073, 0.4781, 0.7171], ["H", "1a", 0.2019, 0.0412, 0.9971], ["H", "1a", 0.2189, 0.5367, 0.4035], ["H", "1a", 0.255, 0.2933, 0.3066], ["H", "1a", 0.2463, 0.3857, 0.8644], ["H", "1a", 0.3194, 0.4729, 0.1927], ["H", "1a", 0.2612, 0.0407, 0.3855], ["H", "1a", 0.3558, 0.3684, 0.6577], ["H", "1a", 0.4308, 0.8631, 0.3743], ["H", "1a", 0.5289, 0.1036, 0.5404], ["H", "1a", 0.5911, 0.004, 0.1635], ["H", "1a", 0.6734, 0.4714, 0.0778], ["H", "1a", 0.6845, 0.6121, 0.6553], ["H", "1a", 0.8717, 0.6419, 0.2705], ["H", "1a", 0.8641, 0.9192, 0.5513], ["H", "1a", 0.946, 0.9051, 0.0832], ["H", "1a", 0.9962, 0.5751, 0.0687], ["O", "1a", 0.431, 0.7818, 0.9894], ["O", "1a", 0.5641, 0.1545, 0.8337], ["O", "1a", 0.7702, 0.4192, 0.4763], ["N", "1a", 0.6105, 0.1002, 0.2883], ["N", "1a", 0.6608, 0.718, 0.7646], ["N", "1a", 0.8923, 0.1728, 0.0382]], "relaxed_in": "r²SCAN+rVV10", "before_relaxation": {"source": "a measured one from the Crystallography Open Database", "space_group": "P1", "cell": {"a": 5.7, "b": 7.362, "c": 8.314, "alpha": 108.94, "beta": 90.93, "gamma": 104.8}, "sites": [["C", "1a", 0, 0, 0], ["C", "1a", 0.0025, 0.9311, 0.6743], ["C", "1a", 0.1909, 0.4176, 0.2694], ["C", "1a", 0.3088, 0.4694, 0.7689], ["C", "1a", 0.466, 0.0409, 0.4071], ["C", "1a", 0.4836, 0.6729, 0.852], ["C", "1a", 0.74, 0.0959, 0.8908], ["C", "1a", 0.7643, 0.2942, 0.3308], ["C", "1a", 0.8496, 0.917, 0.8204], ["C", "1a", 0.8541, 0.5136, 0.1504], ["C", "1a", 0.9247, 0.3459, 0.194], ["H", "1a", 0.0797, 0.8216, 0.642], ["H", "1a", 0.1288, 0.0593, 0.711], ["H", "1a", 0.1547, 0.4832, 0.7272], ["H", "1a", 0.1791, 0.0364, 0.9967], ["H", "1a", 0.2117, 0.5288, 0.3774], ["H", "1a", 0.2382, 0.3077, 0.2906], ["H", "1a", 0.2782, 0.4005, 0.8527], ["H", "1a", 0.2941, 0.4623, 0.1889], ["H", "1a", 0.3121, 0.0765, 0.404], ["H", "1a", 0.3794, 0.3917, 0.6727], ["H", "1a", 0.4321, 0.8955, 0.3743], ["H", "1a", 0.5511, 0.1044, 0.5231], ["H", "1a", 0.5936, 0.0232, 0.1834], ["H", "1a", 0.6875, 0.4633, 0.0926], ["H", "1a", 0.7016, 0.6292, 0.6734], ["H", "1a", 0.8625, 0.6256, 0.2559], ["H", "1a", 0.8974, 0.9216, 0.5758], ["H", "1a", 0.9508, 0.9153, 0.0717], ["H", "1a", 0.9672, 0.5589, 0.0749], ["O", "1a", 0.4488, 0.7891, 0.9886], ["O", "1a", 0.5828, 0.1521, 0.8364], ["O", "1a", 0.7817, 0.4242, 0.4726], ["N", "1a", 0.6188, 0.1097, 0.2883], ["N", "1a", 0.6765, 0.7206, 0.7677], ["N", "1a", 0.8935, 0.1717, 0.0393]]}}, "values": {"formation_energy_eV_per_atom": -0.296, "energy_above_hull_meV_per_atom": 133, "cohesive_energy_eV_per_atom": 4.52, "band_gap_eV": 5.01, "gap_is_direct": false, "least_direct_gap_eV": 5.15, "density_g_per_cm3": 1.35, "volume_Å3_per_atom": 8.23, "magnetic_order": "none", "covalent_groups_of_non_metals_per_formula_unit": {"C11H19N3O3": 1}, "dimensions_of_bonding": 0, "is_polar": true, "nearest_neighbours_Å": {"H–N": 1.02, "C–H": 1.08, "C–O": 1.21, "C–N": 1.33}, "neighbours": {"C1": "2 H at 1.09 Å (111° apart), 1 N at 1.48 Å and 1 C at 1.57 Å (N–C–C 87°)", "C2, C3, C4 and C10": "3 H at 1.08 to 1.09 Å and 1 C at 1.50 to 1.53 Å", "C5": "3 H (2 at 1.09 and 1 at 1.10 Å) and 1 N at 1.45 Å", "C6, C7 and C8": "1 O at 1.21 to 1.24 Å, 1 N at 1.33 to 1.36 Å and 1 C at 1.50 to 1.55 Å", "C9 and C11": "1 N at 1.44 to 1.46 Å and 3 C at 1.52 to 1.57 Å", "H1, H2, H3, H4, H5, H6, H7, H8, H9, H10, H11, H12, H14, H16, H17, H18 and H19": "1 C at 1.08 to 1.10 Å", "H13 and H15": "1 N at 1.02 Å, facing 1 O at 1.78 to 1.86 Å (N–H···O 152 to 171°)", "O1, O2 and O3": "1 C at 1.21 to 1.24 Å", "N1 and N2": "1 H at 1.02 Å and 2 C at 1.33 to 1.45 Å (C–N–C 123 to 124°)", "N3": "3 C (1 at 1.36, 1 at 1.46 and 1 at 1.48 Å)"}, "lowest_mixture_of_other_formulas": [{"formula": "NH3·H2O", "space_group": "Pbca", "share_of_atoms": 0.583, "formation_energy_eV_per_atom": -0.675}, {"formula": "C", "share_of_atoms": 0.278}, {"formula": "CH4", "space_group": "I-43m", "share_of_atoms": 0.139, "formation_energy_eV_per_atom": -0.258, "structure_is_from": "the Materials Project"}], "energy_above_that_mixture_meV_per_atom": 133}, "measured": ["Measured at 160 K: a = 5.700 Å, b = 7.362 Å, c = 8.314 Å, α = 108.94°, β = 90.93° and γ = 104.80° (Journal of Organic Chemistry, 2013; COD 4027860). The relaxed volume is 6.6% smaller. In the measured cell, the relaxed fractional coordinates put every atom but H within 0.13 Å of its measured place, and every H within 0.29 Å. A measured place of H is often rough, above all where it was found with X-rays, which hardly see H and put it too near the atom that it is bonded to.", "Measured: volume 8.81 Å³/atom (160 K, diffraction)."], "notes_on_the_results": {"notes": ["DFT reaches this structure both by itself and after a learned potential has taken the relaxation's first steps. No distortion of lower symmetry was looked for, except any that an order of spins or orbitals brings, so the crystal may be unstable against one.", "Its volume ends 7% smaller than in the measured structure from which it began. The calculation leaves out thermal and zero-point expansion.", "The strongest bonds, judged by their lengths, form separate C₁₁H₁₉O₃N₃ groups, and the shortest contact between those is H–O at 1.86 Å. Between atoms other than H it is O–N at 2.87 Å.", "No moments survive from a start with parallel spins.", "The band gap is indirect, from the zone-boundary point k = (0, 0.5, 0) to the zone-boundary point k = (0.5, 0, 0). The least direct gap lies at a point near k = (0.37, 0.11, −0.1). Here k is in the reciprocal axes of the conventional cell."]}, "run_times": {"relaxation_and_ground_state": ["The learned potential PET-MAD, first guess at the structure, which DFT may not use (36 atoms): 33 s on 4 vCPUs (AMD EPYC).", "r²SCAN+rVV10 single point, 2 runs (36 atoms, 36 k-points, spin-polarised): 9 to 14 s each on 16 vCPUs (AMD EPYC).", "r²SCAN+rVV10 relaxation, 4 runs (36 atoms): from 9 s (36 k-points, 2 steps) to 35 s (36 k-points, 14 steps) on 16 vCPUs (AMD EPYC), summing to 83 s.", "r²SCAN+rVV10 single point with band energies, 3 runs (36 atoms, 36 k-points): from 10 s (bands at 30 k-points) to 14 s (bands at 156 k-points) on 16 vCPUs (AMD EPYC), summing to 35 s.", "Together these used 40 vCPU-minutes."]}}